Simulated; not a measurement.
{"formula": "SrIn2Ga2", "space_group": "I4/mmm", "property": "plasma frequency and Fermi velocity", "method": {"name": "r²SCAN", "program": "The DFT code and BoltzTraP2 26.3.1", "known_error": "In our tests on 28 metals, its plasma frequencies missed the measured ones by 13% in the median and were mostly too high, most of all in the magnets Fe and FeSn, at 1.7 and 2.6 times the measured."}, "notes": ["BoltzTraP2 interpolated the bands from 8395 irreducible k-points. The sums over the Fermi surface are at 300 K, without spin–orbit coupling. The plasma frequency is Drude's, unscreened. All electrons are taken to have one mean free path λ, which isn't calculated. Correlations that make electrons heavier are left out."], "caution": "Some of these results are doubtful; see the notes after them.", "values": {"plasma_frequency_eV": 4.38, "rms_fermi_velocity_1e5_m_per_s": 9.26, "resistivity_times_mean_free_path_1e-16_ohm_m2": 25.5, "lowest_plasma_frequency_eV": 3.0, "highest_plasma_frequency_eV": 4.93, "resistivity_times_mean_free_path_along_best_axis_1e-16_ohm_m2": 20.9, "resistivity_times_mean_free_path_along_worst_axis_1e-16_ohm_m2": 45.8}, "structure": {"cell": {"a": 4.682, "c": 11.247}, "sites": [["Sr", "2a", 0, 0, 0], ["In", "4d", 0, 0.5, 0.25], ["Ga", "4e", 0, 0, 0.3899]], "relaxed_in": "r²SCAN", "starting_structure": "a calculated one from the Alexandria database"}, "ground_state": {"method": "r²SCAN", "program": "dft", "energy_above_hull_meV_per_atom": 3, "magnetic_order": "none"}, "notes_on_the_results": {"notes": ["The plasma frequency is 4.93 eV in the ab plane and 3.00 along c, with a root mean square of 4.38. On their own k-mesh, these sums have 0.21 states per eV and atom at the Fermi level.", "The resistivity times λ is 20.9 × 10⁻¹⁶ Ω m² in the ab plane and 45.8 along c, with a harmonic mean of 25.5.", "These figures aren't quite converged: between the two densest k-meshes that were used, the lowest, the middle and the highest plasma frequency differ by 0.01, 0.18 and 0.18 eV, and their root mean square by 3%."]}, "run_times": {"this_property": ["r²SCAN single point with band energies, 7 runs (5 atoms, 400 k-points): from 14 s (bands at 66 k-points) to 25 s (bands at 320 k-points) on 4 vCPUs, summing to 2.5 min.", "r²SCAN single point with band energies, 6 runs (5 atoms, 400 k-points): from 12 s (bands at 990 k-points) to 39 s (bands at 2,767 k-points) on 16 vCPUs (AMD EPYC), summing to 2.2 min.", "BoltzTraP2, band interpolation and Boltzmann transport, 5 runs (5 atoms, 4 bands): from 11 s (153 irreducible k-points) to 78 s (2,767 irreducible k-points) on 4 vCPUs (AMD EPYC), summing to 2.2 min.", "BoltzTraP2, band interpolation and Boltzmann transport (5 atoms, 4 bands, 8,395 irreducible k-points): 5.7 min on 32 vCPUs (AMD EPYC).", "Together these used 4.0 vCPU-hours."]}}